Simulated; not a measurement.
{"formula": "K2TeBr6", "space_group": "P4/mnc", "property": "lattice thermal conductivity", "of": {"temperature_K": 300}, "method": {"name": "harmonic phonons by finite displacements in r²SCAN+rVV10", "program": "Our DFT code for the forces and phonopy 4.13 for the interpolation, with our own scripts for the force constants and sums", "known_error": "In our tests of r²SCAN, 11 of 136 crystals with a measured structure had an imaginary mode, and in 7 crystals whose lowest mode was at 20i to 73i cm⁻¹, VASP's lay within 9 cm⁻¹ of it."}, "notes": ["The values leave out spin–orbit coupling.", "The remaining notes are on the crystal's structure and ground state.", "A real form can lie above another if it is made at high pressure or temperature. DFT can also misrank two forms, as r²SCAN puts rutile above anatase, and hcp Co above bcc.", "The gap of a halide in r²SCAN+rVV10 is typically 25 to 35% too narrow, by our tests.", "With spin–orbit coupling a gap in r²SCAN+rVV10 is usually too narrow, so it needn't be nearer the real one than the gap without."], "caution": "Some of these results are doubtful; see the notes after them.", "values": {"conductivity_W_per_m_K": null}, "structure": {"cell": {"a": 7.317, "c": 11.037}, "sites": [["K", "4d", 0, 0.5, 0.25], ["Te", "2a", 0, 0, 0], ["Br", "4e", 0, 0, 0.2464], ["Br", "8h", 0.1979, 0.3129, 0]], "relaxed_in": "r²SCAN+rVV10", "starting_structure": "a calculated one from the Materials Project"}, "ground_state": {"method": "r²SCAN+rVV10", "program": "our DFT code", "energy_above_hull_meV_per_atom": 8, "magnetic_order": "none"}, "notes_on_the_results": {"notes": ["No conductivity was calculated, since the Boltzmann equation needs every phonon to be real.", "There are imaginary modes at 1 of the 6 wavevectors that were calculated. The lowest calculated mode is 21i cm⁻¹ at Γ. It has 77% of its kinetic energy on Br and 23% on K. K moves furthest. So the crystal would probably distort at 0 K, unless zero-point motion prevents it. Heat can make such a structure stable, which harmonic phonons can't show.", "The remaining notes are on the crystal's structure and ground state.", "The crystal lies 8 meV per atom above another structure of this formula, a measured one (COD 2107057) in space group P2_1/c."]}, "run_times": {"this_property": ["Our DFT code, r²SCAN+rVV10 single point (18 atoms, 64 k-points): 25 s on 4 vCPUs (AMD EPYC).", "Our DFT code, r²SCAN+rVV10 single point, 39 runs: from 13 s (18 atoms, 64 k-points) to 63 s (36 atoms, 32 k-points) on 16 vCPUs (AMD EPYC), summing to 21 min.", "Our DFT code, r²SCAN DFPT permittivity and Born charges with their ground state (18 atoms, 36 k-points, further k-points of its own for the field's response): 22 s on 16 vCPUs (AMD EPYC).", "phonopy, phonon spectrum and thermal properties from given force constants (18 atoms): 3 s on 4 vCPUs (AMD EPYC).", "phonopy, phonon density of states from given force constants (18 atoms): 2 s on 4 vCPUs (AMD EPYC).", "Together these used 5.7 vCPU-hours."]}}